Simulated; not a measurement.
{"formula": "CsAgPuSe3", "space_group": "Cmcm", "property": "refractive index and optical absorption", "method": {"name": "r²SCAN+rVV10 by independent particles, moved to HSE06's gap, without excitons, local fields, phonons or spin–orbit coupling", "program": "dft", "known_error": "We have no test on magnets, and in our tests on 54 other crystals with direct gaps over 1.2 eV, it missed the refractive index measured below the gap by 3% on average."}, "notes": ["Spin–orbit coupling, which is left out, splits a partly filled f shell, and may change the gap and this spectrum markedly.", "The onsets share the error of HSE06's gap. We have no test on such magnets, and in our tests on four magnetic dioxides of actinides HSE06 missed the measured gap by 0.3 eV on average.", "The remaining notes are on the crystal's structure and ground state.", "A partly filled 5f shell has several states in r²SCAN, and a calculation can end in one that is up to 0.1 eV per atom above the lowest, with another gap and another ranking of the magnetic orders.", "r²SCAN puts the filled 5f levels of plutonium too high and the empty ones too low, so the real gap may be much wider than r²SCAN's.", "r²SCAN+rVV10 can choose the wrong magnetic order, or give one to a crystal that really has none."], "caution": "Some of these results are doubtful; see the notes after them.", "values": {"refractive_index_at_long_wavelengths": 2.79, "electronic_permittivity": 7.76, "refractive_index_at_589_nm": 2.25, "refractive_index_at_589_nm_by_polarisation": {"along a": 2.63, "along b": 2.5, "along c": 1.9}, "birefringence_at_long_wavelengths": 0.698, "birefringence_at_589_nm": 0.723, "abbe_number": null, "onset_of_direct_absorption_at_1_per_μm_eV": 1.29, "onset_above_band_gap_eV": 0.33, "onset_of_direct_absorption_at_10_per_μm_eV": 1.53, "direct_absorption_at_589_nm_per_μm": 22, "efficiency_of_an_ideal_solar_cell_0.5_μm_thick_by_direct_absorption_percent": 22.1}, "structure": {"cell": {"a": 4.26, "b": 15.513, "c": 10.848}, "sites": [["Cs", "4c", 0, 0.2547, 0.25], ["Ag", "4c", 0, 0.5426, 0.25], ["Pu", "4a", 0, 0, 0], ["Se", "4c", 0, 0.9412, 0.25], ["Se", "8f", 0, 0.3804, 0.5387]], "relaxed_in": "r²SCAN+rVV10", "starting_structure": "a guess, made by putting other elements into another crystal's structure, and relaxing or resizing it with learned potentials"}, "ground_state": {"method": "r²SCAN+rVV10", "program": "dft", "energy_above_hull_meV_per_atom": 0, "magnetic_order": "antiferromagnetic", "kind_of_order_is_decided_in_this_method": false}, "notes_on_the_results": {"notes": ["Every transition is moved up by 0.72 eV, which makes the least direct gap 1.18 eV, as in HSE06. The band gap in HSE06 is 0.96 eV, and without phonons nothing is absorbed between the two.", "The transition across r²SCAN+rVV10's least direct gap is forbidden or nearly so: its Kane energy 2|p|²/m is under 0.01 eV. The first transition at that point whose mean Kane energy is 1 eV or more lies 2.96 eV higher.", "Some polarisation reaches 1 per μm at 1.28 eV, and at 1.68 eV all of them do, a spread of 0.40 eV. By axis, it is first reached at 1.28 eV along a, 1.68 eV along b and 1.32 eV along c.", "Up to 8 eV, the mean ε₂, smoothed by 0.1 eV, has peaks of 8.7 at 1.8 eV, 2.4 at 2.8 eV and 6.7 at 5.9 eV.", "Light of 589 nm lies above the direct gap, so the index there is the real part of a complex one, which we haven't tested and which can change fast with the wavelength. The mean index doesn't rise from 656 nm to 486, where it is 2.57 and 2.23, so it has no Abbe number.", "Sunlight (AM1.5G) offers 50.5 mA/cm² above the band gap of 0.96 eV, of which a film 500 nm thick on a mirror, with no reflection at its front, absorbs 36.2 by direct transitions. With only the radiative loss of a perfect absorber with that gap, a film's efficiency would be 22.1%. That is as uncertain as the absorption near the edge.", "The shift exceeds the gap that it corrects, so the strength of the absorption near the edge is uncertain. Where that absorption is strong, the index is uncertain too, even at long wavelengths. In a magnet one shift for all transitions is crude, and those within an ion's own shell, which colour many such crystals, are missing. With Pu, spin–orbit coupling could lower the edge by anything from almost nothing to about 1.2 eV, and no value from this spectrum is corrected for that. If p, d or f levels of Pu form a band edge, spin–orbit coupling mixes them, which can brighten a weak or forbidden transition, though not one that parity forbids, and can shrink the spread between polarisations. r²SCAN+rVV10 misplaces the f levels of Pu, so the transitions from or to them are unreliable.", "The remaining notes are on the crystal's structure and ground state.", "The ground state's moments on plutonium are the spins alone, without the orbital moments that spin–orbit coupling brings. The real moments on plutonium, and their order, may be quite different, or they may vanish.", "The magnetic order is undecided, since the lowest states are too close to rank with confidence.", "The ground state's band edges weren't searched for again with spin–orbit coupling, so its gap with that may be too wide."]}, "run_times": {"this_property": ["HSE06 single point with band energies, 2 runs (24 atoms, 12 k-points, bands at 6 k-points, spin-polarised): 34 to 40 min each on 32 vCPUs (Intel Xeon).", "PBEsol+U single point, 2 runs (24 atoms, 6 k-points, spin-polarised): 27 to 82 s each on 4 vCPUs (Intel Xeon).", "PBEsol+U search for the lowest filling of the orbitals (24 atoms, 6 k-points, spin-polarised, light settings): 3.7 min on 4 vCPUs (Intel Xeon).", "r²SCAN+rVV10 single point with independent-particle optics, 2 runs (24 atoms, 60 k-points, spin-polarised): 1.9 min (1 k-point for the optics, 79 empty bands) and 70 min (174 empty bands, k·p interpolation between the k-points) on 16 vCPUs (Intel Xeon).", "Together these used 59 vCPU-hours."]}}